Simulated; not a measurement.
{"formula": "Ba4FeRuO8", "space_group": "Cmmm", "property": "electronic permittivity and Born charges", "method": {"name": "HSE06 perturbation theory, with the ions held, on the structure from r²SCAN+U (U = 2.5 eV on Fe), in its magnetic order and averaged over that order's domains", "program": "dft", "known_error": "In our tests of HSE06 on 15 magnetic insulators, beside four in which it gave no value or didn't finish, the electronic permittivity was typically 6% from the measured one, and no crystal's mean error was much over 10%, except in two compounds of Eu, whose values were 20 and 51% too high, but no tested crystal had a moment on a 4d or 5d metal."}, "notes": ["The indices and the reflectance, at normal incidence, hold well below the gap and above the vibrations, and the polarisability is by Clausius and Mossotti's relation. A single permittivity is a mean over directions, and the single index and the reflectance follow from the mean electronic permittivity. The principal indices are listed lowest first, and the birefringence is their spread.", "Tensors have x along a and y in the plane of a and b, and a Born tensor is that of the atom at its site's listed position, with a row for each direction of the field. An element's sites are numbered in the structure's order.", "The structure's stability wasn't tested in HSE06.", "The remaining notes are on the crystal's structure and ground state.", "r²SCAN+U can choose the wrong magnetic order, or give one to a crystal that really has none."], "caution": "Some of these results are doubtful; see the notes after them.", "values": {"electronic_permittivity": 4.96, "refractive_index": 2.23, "principal_refractive_indices": [2.167, 2.252, 2.264], "birefringence": 0.098, "reflectance_below_the_gap": 0.145, "electronic_polarisability_Å3_per_formula_unit": 29.4, "electronic_permittivity_tensor": [[5.13, 0, 0], [0, 4.69, 0], [0, 0, 5.07]], "born_charges_e": [{"site": "Ba1", "mean": 2.71, "tensor": [[2.39, 0, 0], [0, 2.88, 0], [0, 0, 2.86]]}, {"site": "Ba2", "mean": 2.76, "tensor": [[2.94, 0, 0], [0, 2.92, 0], [0, 0, 2.42]]}, {"site": "Fe", "mean": 4.86, "tensor": [[5.34, 0, 0], [0, 3.82, 0], [0, 0, 5.44]]}, {"site": "Ru", "mean": 6.02, "tensor": [[6.6, 0, 0], [0, 4.96, 0], [0, 0, 6.5]]}, {"site": "O1", "mean": -2.79, "tensor": [[-2.47, 0, 0], [0, -3.44, 0], [0, 0, -2.46]]}, {"site": "O2", "mean": -2.55, "tensor": [[-1.86, 0, 0], [0, -3.91, 0], [0, 0, -1.87]]}, {"site": "O3", "mean": -2.79, "tensor": [[-3.48, 0, -1.54], [0, -1.42, 0], [-1.53, 0, -3.46]]}]}, "structure": {"cell": {"a": 5.717, "b": 13.232, "c": 5.722}, "sites": [["Ba", "4i", 0, 0.3552, 0], ["Ba", "4j", 0, 0.1434, 0.5], ["Fe", "2a", 0, 0, 0], ["Ru", "2c", 0.5, 0, 0.5], ["O", "4i", 0, 0.1508, 0], ["O", "4j", 0, 0.3494, 0.5], ["O", "8o", 0.2566, 0, 0.258]], "relaxed_in": "r²SCAN+U (U = 2.5 eV on Fe)", "starting_structure": "a guess, made by putting other elements into another crystal's structure, and relaxing or resizing it with learned potentials"}, "ground_state": {"method": "r²SCAN+U", "program": "dft", "energy_above_hull_meV_per_atom": 0, "magnetic_order": "antiferromagnetic"}, "notes_on_the_results": {"notes": ["Where the gap without exact exchange is narrow or closed, as it is here, HSE06's electronic permittivity can be far off.", "The remaining notes are on the crystal's structure and ground state.", "In its magnetic order, a distortion shifts atoms by up to 0.03 Å, which is averaged out in the structure that is given.", "The crystal has moments on Ru, which has no U, and in our tests on such compounds the gap in r²SCAN+U was typically a third of HSE06's.", "The ground state leaves out spin–orbit coupling, which is strong on Ru, and can change or remove the moments, and with them the order and any gap."]}, "run_times": {"this_property": ["HSE06 single point (28 atoms, 18 k-points, spin-polarised): 85 s on 16 vCPUs (AMD EPYC).", "HSE06 DFPT permittivity and Born charges with their ground state (28 atoms, 18 k-points, further k-points of its own for the field's response, spin-polarised): 15 min on 32 vCPUs (AMD EPYC).", "Together these used 8.5 vCPU-hours."]}}